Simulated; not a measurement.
{"formula": "Sc5Ga3", "space_group": "P6_3/mcm", "property": "relaxed structure and ground state", "method": {"name": "r²SCAN+D4", "program": "dft", "in_general": "The crystal is relaxed with density functional theory in a plane-wave PAW code, using r²SCAN+D4, with spin. That is r²SCAN, a meta-GGA functional, with the D4 correction for dispersion forces. DFT starts from a learned potential's guess (PET-MAD or PET-OMat) where that lies near the starting structure, and from the starting structure too where the guess goes far. A few collinear magnetic orders are tried wherever a moment survives, and the relaxation keeps the starting symmetry unless such an order lowers it. All this is at 0 K, for perfectly ordered crystals, without zero-point energy, spin–orbit coupling or a Hubbard U. D4 adds an attraction between pairs of atoms, whose strength goes by their elements, their numbers of neighbours and their estimated charges, and a term for triples. For many elements the pairs' strength can change abruptly with the number of neighbours, which put steps of up to 40 meV per atom in the energies of their measured crystals as we scaled the cells. Such steps turned up with Be, Na, Mg, K, Ca, Cr, Mn, Fe, Co, Ni, Rb, Sr, Tc, Ru, Pd, In, Sn, Cs, Ba, Eu, Re, Os, Tl and Pb, though seldom with some of them. Smaller ones, of up to about 7 meV per atom, also turned up with some of the other elements, most often Mo and W."}, "values": {"volume_Å3_per_atom": 20.77, "density_g_per_cm3": 4.34, "formation_energy_eV_per_atom": -0.587, "band_gap_eV": 0.0, "magnetic_order": "none"}, "structure": {"cell": {"a": 8.054, "c": 5.914}, "sites": [["Sc", "4d", "1/3", "2/3", 0], ["Sc", "6g", 0.2439, 0, 0.25], ["Ga", "6g", 0.6022, 0, 0.25]], "relaxed_in": "r²SCAN+D4", "starting_structure": "a calculated one from the Materials Project", "before_relaxation": {"space_group": "P6_3/mcm", "cell": {"a": 8.092, "c": 5.948}, "sites": [["Sc", "4d", "1/3", "2/3", 0], ["Sc", "6g", 0.2447, 0, 0.25], ["Ga", "6g", 0.603, 0, 0.25]]}}, "notes_on_the_results": {"notes": ["Relaxed Sc₅Ga₃: space group P6_3/mcm, 16 atoms in the primitive cell, 20.77 Å³ per atom, 4.34 g/cm³", "Neighbours: Sc1 has 6 Ga at 2.88 Å and 8 Sc (2 at 2.96 and 6 at 3.44 Å). Sc2 has 5 Ga (2 at 2.80, 1 at 2.89 and 2 at 3.21 Å) and 10 Sc (2 at 3.40, 4 at 3.44 and 4 at 3.55 Å). Ga has 9 Sc at 2.80 to 3.21 Å. The shortest Ga–Ga distance is 3.38 Å.", "Formation energy: −0.587 eV per atom, from hcp Sc (space group P6_3/mmc, ferromagnetic in r²SCAN+D4, unlike the real metal; the moments lower it by about 40 meV per atom) and α-Ga (space group Cmce).", "Magnetism: no moments. No lower state came from starting with parallel or opposed spins. The first, coarse run had moments, which died in the relaxation.", "Band gap (r²SCAN+D4): none, so it is a metal. The density of states at the Fermi level, averaged over about 0.1 eV, is 1.07 per eV per atom."]}, "run_times": {"this_calculation": ["The learned potential PET-MAD, first guess at the structure, which DFT may not use (16 atoms): 12 s on 4 vCPUs (Intel Xeon).", "r²SCAN+D4 single point, 9 runs (16 atoms): from 16 s (150 k-points, light settings) to 44 s (150 k-points, spin-polarised, light settings) on 4 vCPUs, summing to 4.2 min.", "r²SCAN+D4 single point, 9 runs (spin-polarised, light settings): from 13 s (16 atoms, 150 k-points) to 1.9 min (32 atoms, 108 k-points) on 16 vCPUs, summing to 8.3 min.", "r²SCAN+D4 relaxation, 2 runs (16 atoms, 150 k-points, spin-polarised, 6 steps): 31 to 33 s each on 16 vCPUs.", "r²SCAN+D4 single point with band energies (16 atoms, 175 k-points, bands at 78 k-points): 9 s on 16 vCPUs (AMD EPYC).", "Together these used 2.8 vCPU-hours."]}}